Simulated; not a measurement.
{"property": "charge levels of a point defect", "host": "crystalline InGaZnO₄, with Ga and Zn ordered in rows", "formula": "InGaZnO4", "space_group": "P2/m", "defect": "W on a site of In", "symbol": "W_In", "method": "The defects' values and the gaps are calculated by DFT, and not measured. The main ones are the hybrid HSE06's, with PBE0's and r²SCAN's beside them where those were obtained. The program is the DFT code, a plane-wave PAW code, at 420 eV, with one mean-value k-point in each supercell. In every functional the cell is held at r²SCAN's lattice, and the host's sites and the distances between them are r²SCAN's. At each charge r²SCAN relaxed many starts in the small cell (sites, bonds made or broken, spins and random moves), and the best of those in the main cell. HSE06 then relaxed the best few at the charges that might be stable, with further starts where a carrier might settle on one atom. PBE0, whose gap is wider, relaxed HSE06's lowest states again. Charged cells have Kumagai and Oba's correction (Phys. Rev. B 89, 195205), by our own code, with the static permittivity. Band edges are the perfect crystal's in the same functional, a hybrid's from a coarse mesh plus r²SCAN's change to a fine one, and they aren't shifted to the measured gap. As a check of the size, r²SCAN's lowest structures were relaxed again in the large cell. There is no spin–orbit coupling, dispersion term or vibrational energy. Each run's spin is collinear and fixed. Open shells with no net spin were tried only on dangling bonds in a covalent crystal, or where some moments had turned over by themselves. Holes on separate anions were mostly tried only with parallel spins, so their net spin is undecided.", "known_error": "Against 60 measured levels of pairs, most of them in Si and none a deep one in an oxide, this method's HSE06 missed by 0.09 eV on average and by at most 0.42, so close levels or spins may be in the wrong order, and 14 of the 60 came out metastable or at or beyond a band's edge. Against 18 measured binding energies HSE06 missed by 0.21 eV on average and by at most 0.74, nearly always binding too strongly. Other functionals' values weren't checked against measurements. Levels in wide-gap oxides and nitrides are probably less sure, since they move with the share of exact exchange. The large cell moved about 95% of r²SCAN's levels and bindings by 0.09 eV or less, though it tends to move a layered host's further. Searching 61 defects again, with three times the random moves, found a lower state in HSE06 for 5 of them, by 0.2 to 0.5 eV, and at 7 of 183 stable charges.", "definitions": "Each charge has the lowest sites, shape and spin that were found for it, so a level may join states on unlike sites. Levels are thermodynamic. Stable charges, structures and unlabelled values are HSE06's. A level at or just beyond an edge is of a localised state, and may lie inside the real gap, above all where HSE06's is too narrow. Another functional's values are for the same charges, from its own valence band, and may lie outside its own gap. They're left out where no such state was obtained in it, or its lowest isn't counted. A state isn't counted if a carrier has over 30% of its weight spread on the far half of the atoms, so shallow, hydrogen-like levels are missing, and such a donor or acceptor shows as charged across the gap. Nor is one in which the host breaks down at an extreme charge, by joining its anions with more holes than the parts bring or by further atoms leaving their sites, though most that have a milder charge's shape do count, as do most pairs with v_O at +2. Such states weren't searched in full. A state's energy is its cell's less the perfect cell's, with its electrons exchanged at the valence band's top and no reservoir for its atoms. Its nearest atoms are in Å from its middle. An atom's moment is the spin in its share of the cell, which can be a neighbour's dangling bond's. A small v is a vacancy.", "notes_with_values_in_HSE06_unless_they_name_another_method": ["Some of these results are doubtful; see the notes after them."], "band_gap_eV": {"HSE06": 2.98, "PBE0": 3.68, "r2SCAN": 1.78}, "stable_charges_in_HSE06": [3, 2, 1], "charge_transition_levels": [{"transition": "(+3/+2)", "above_valence_band_eV": {"HSE06": 2.03, "PBE0": 2.41, "r2SCAN": 1.22, "r2SCAN_in_the_large_cell": 1.14}, "below_conduction_band_in_HSE06_eV": 0.95}, {"transition": "(+2/+1)", "above_valence_band_eV": {"HSE06": 2.59, "PBE0": 2.97, "r2SCAN": 1.79, "r2SCAN_in_the_large_cell": 1.79}, "below_conduction_band_in_HSE06_eV": 0.39}], "states": [{"method": "HSE06", "charge": 3, "stable_for_fermi_levels_eV": [0.0, 2.03], "net_spin_μB": 0, "structure": "One W lies on a 6-fold site of In, with 6 O at 1.84 to 2.05 Å. Of the host's other atoms, these have drawn together: In–O from 3.38 to 2.38 Å.", "energy_eV": {"HSE06": -4790.602}, "of_which_Kumagai_Oba_correction_eV": 1.154, "nearest_atoms": ["W 0.00 0.00 0.00", "O -1.21 0.84 1.10", "O -1.32 -0.81 -1.00", "O 0.18 -1.57 1.03", "O 0.07 1.63 -1.11", "O 1.55 0.85 0.94", "O 1.50 -0.83 -1.11"], "next_state_found": {"method": "HSE06", "higher_by_eV": {"HSE06": 0.11}, "net_spin_μB": 0, "structure": "One W lies on a 6-fold site of In, with 6 O at 1.92 to 1.95 Å."}}, {"method": "HSE06", "charge": 2, "stable_for_fermi_levels_eV": [2.03, 2.59], "net_spin_μB": 1, "structure": "One W lies on a 6-fold site of In, with 6 O at 1.92 to 2.04 Å. Its largest moments, in μB, are 0.75 on W.", "energy_eV": {"HSE06": -4788.569}, "of_which_Kumagai_Oba_correction_eV": 0.579, "nearest_atoms": ["W 0.00 0.00 0.00", "O 1.45 -0.80 -0.97", "O -1.45 0.80 0.97", "O -0.04 -1.76 0.97", "O 0.04 1.76 -0.97", "O 1.49 0.88 1.08", "O -1.48 -0.89 -1.09"], "next_state_found": {"method": "HSE06", "higher_by_eV": {"HSE06": 0.24}, "net_spin_μB": 1, "structure": "One W lies 0.45 Å from a 6-fold site of In, with 7 O at 1.95 to 2.30 Å. Its largest moments, in μB, are 0.75 on W."}}, {"method": "HSE06", "charge": 1, "stable_for_fermi_levels_eV": [2.59, 2.98], "net_spin_μB": 2, "structure": "One W lies on a 6-fold site of In, with 6 O at 2.02 to 2.13 Å. Its largest moments, in μB, are 1.51 on W.", "energy_eV": {"HSE06": -4785.976}, "of_which_Kumagai_Oba_correction_eV": 0.162, "nearest_atoms": ["W 0.00 0.00 0.00", "O 1.57 -0.84 -0.96", "O -1.57 0.83 0.96", "O 0.06 1.78 -0.96", "O -0.06 -1.78 0.97", "O -1.58 -0.92 -1.09", "O 1.58 0.92 1.09"], "next_state_found": {"method": "HSE06", "higher_by_eV": {"HSE06": 0.09}, "net_spin_μB": 2, "structure": "One W lies on a 6-fold site of In, with 6 O at 2.02 to 2.12 Å. Its largest moments, in μB, are 1.52 on W."}}], "search": {"charges_tried": [-1, 0, 1, 2, 3, 4], "r2SCAN_relaxations_in_the_small_cell": 293, "r2SCAN_relaxations_in_the_main_cell": 21, "HSE06_relaxations": 10}, "host_crystal": {"lattice": "relaxed in r²SCAN", "primitive_cell_Å": ["6.6339 0.0247 0.0277", "-1.6478 2.8541 0.0000", "1.6985 0.9806 8.6079"], "atoms_Å": ["Ga 1.6543 2.8578 0.0470", "In 1.6927 2.8800 5.5759", "Ga 0.0327 1.9216 2.4968", "O 1.6350 2.8467 2.2002", "O 0.0520 1.9327 0.3436", "O 6.6606 1.9428 4.4664", "O 5.0066 0.9878 6.7130", "Zn 1.6929 0.9774 8.5639", "In 5.0097 2.8923 5.5897", "Zn 3.3403 1.9285 2.5878", "O 5.0529 2.9173 2.3209", "O 3.2680 1.8868 0.2505", "O 3.3670 1.9440 4.5695", "O 1.6662 0.9620 6.5822"], "static_permittivity_in_r2SCAN_xx_yy_zz": [9.2, 9.1, 17.2], "supercells": {"small": {"atoms": 84, "nearest_image_Å": 9.9}, "main": {"atoms": 168, "nearest_image_Å": 13.2, "matrix": [[-2, -3, 1], [0, 3, -1], [-1, -3, -1]], "k_point": [0.147, 0.187, -0.292]}, "large": {"atoms": 336, "nearest_image_Å": 17.3}}}, "notes_on_the_results": {"notes_with_values_in_HSE06_unless_they_name_another_method": ["W_In(+3) fits a point charge poorly, so its correction may be off by 0.2 eV, by a rough estimate."]}, "run_times": ["search of many r²SCAN relaxations, four at a time, in the small cell, 6 runs (84 atoms): 567 to 4,199 s each on 16 vCPUs (AMD EPYC).", "r²SCAN relaxation, in the main cell, 22 runs: 77 to 493 s each on 8 vCPUs (AMD EPYC).", "HSE06 band edges, in the primitive cell (14 atoms): 20 s on 32 vCPUs (AMD EPYC).", "r²SCAN band edges, in the primitive cell, 2 runs (14 atoms): 8 to 75 s each on 32 vCPUs (AMD EPYC).", "HSE06 relaxation, in the main cell, 11 runs: 7 to 17 s each on one H100.", "r²SCAN relaxation, in the large cell: 64 s on 32 vCPUs (AMD EPYC).", "r²SCAN relaxation, in the large cell, 3 runs: 7 to 12 s each on one H100.", "PBE0 relaxation, in the main cell, 4 runs: 7 to 19 s each on one H100.", "PBE0 band edges, in the primitive cell (14 atoms): 19 s on 32 vCPUs (AMD EPYC)."]}